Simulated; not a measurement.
{"what": "The passage of one Hf atom through graphene with a Stone–Wales defect.", "series": ["Metals through graphene with a Stone–Wales defect (the metal changes)", "Hf through openings in graphene (the opening changes)", "Hf through sheets with a Stone–Wales defect (the sheet changes)"], "method": "Plane-wave PAW DFT in our DFT code, with a smooth cutoff about 390 eV, Gaussian smearing of 0.05 eV, a dipole correction and a search for lower electronic states at each minimum and top. Structures, and every value that names no other method, are from r²SCAN+rVV10 on a shifted 2×2 k-mesh, at its own lattice constant. The values of HSE06+rVV10, rev-vdW-DF2, RPBE are single points at those structures, and not their own minima or saddles. HSE06's rVV10 has our DFT code's own fitted damping. RPBE has no dispersion. Each value under energies includes the change that r²SCAN+rVV10 gave on a shifted 4×4 k-mesh. The periodic cell is neutral, with one guest, and the sheet free-standing, with no substrate, metal film or field. Energies are static, with no zero-point or thermal terms, and with collinear spin and no spin–orbit coupling.", "search": "The learned potential PET-MAD-S 1.6 proposed the structures: it dropped the atom on up to ten spots of each face (or of one, where they're alike) and put it at 16 random places in the sheet, all within 2.5 Å of the defect's middle, and relaxed 13 ways through, of which 1 had its minima relaxed in DFT. The minima and tops given here were then relaxed in r²SCAN+rVV10, with every atom free and the cell fixed, the tops by a climbing elastic band. The atom was also dropped into the widest channel in r²SCAN+rVV10 itself. The path is the lowest over all those hops, which may be joined through copies by symmetry. Hops that looked far lower than the highest weren't climbed. No path was tried on which the atom stays behind in place of one of the sheet's, so a lower route may exist. The landings and the path were chosen on the coarser k-mesh. In choosing the deepest minimum, one more within 0.15 eV of the lowest was also compared on the finer one.", "lab_check": "The barriers are unchecked, as we found no measured one for a metal's passage through a known opening. Against related measurements, mostly on supported sheets or bulk crystals, r²SCAN+rVV10 missed two of our marks. Taking a top under the free atom's energy plus 0.3 eV as passable, it gave 4 of 5 reported outcomes (3 of them inferred with DFT's help), but not the only one that was blocked, Au at bilayer silica. For K on graphene it gave a binding 46% (0.46 eV) stronger, and a height just over 7% lower, than those on graphite, against marks of 25% and 7%. It met our marks on 6 bond lengths in graphene's holes (1.2% off on average; 4 are EXAFS fits of N-doped carbon powders) and on adatoms' sites and magnetism (5 of 6 right, but not Co's site).", "known_errors": "The search can miss a lower path or minimum. A second one, with other random starts and twice the effort, moved 5 of 58 random cases' barriers by over 0.1 eV: one down by 0.4 eV (53%), and four up by 8 to 14%. Another learned potential led DFT to a barrier over 0.1 eV lower in 2 of 27 (by 4 to 5%), and to such a deeper minimum in 1 of 28 (by 7% of its binding). Cells about twice as large moved 10 barriers by 0.05 eV on average (1.5% of their mean, but 45% of the smallest), and their binding energies by up to 7%, though the cases that depend most on the k-mesh weren't among them. In 4 cases VASP, on the same structures, differed by up to 0.02 eV in the barrier (at most 8%) and up to 0.13 eV in the binding energy (29% of that one).", "definitions": "A minimum counts if the guest has pulled none of the sheet's atoms from its place and lies within 3.3 Å of the defect's axis, or else only where no other was found. A landing is the lowest such one that an atom dropped from that side relaxed into, which can lie within the sheet, or at which the proposed paths stopped at over 0.5 Å from the middle on that side, if the way from there has the same top. A barrier is the path's top over that landing, so it leaves out the energy to get away again afterwards. The binding energy is the free atom's and the empty sheet's, less that of the deepest minimum that counts, which needn't lie on the path. A height is over the sheet's middle plane, as that lies about the atom. The solid metal is hcp Hf.", "empty_sheet": {"cell": "C72", "unstrained_lattice_constant_A": 2.455, "faces_are_alike": true, "widest_straight_channel_radius_to_the_nuclei_A": 1.5, "buckling_A": 1.22, "cell_moment_muB": {"r²SCAN+rVV10": 0.0, "HSE06+rVV10": 0.0, "rev-vdW-DF2": 0.0, "RPBE": 0.0}, "work_function_of_the_upper_face_eV": 4.31, "about": "This is the lowest form that was found from starts near the plain cut. One whose atoms have hopped to other sites could be lower.", "largest_move_as_the_opening_relaxed_A": 0.65}, "free_atom_moment_muB": {"r²SCAN+rVV10": 2.0, "HSE06+rVV10": 2.0, "rev-vdW-DF2": 2.0, "RPBE": 2.0}, "energies": {"barrier_from_above_eV": {"r²SCAN+rVV10": 3.32, "HSE06+rVV10": 3.76, "rev-vdW-DF2": 3.58, "RPBE": 3.34}, "binding_energy_eV": {"r²SCAN+rVV10": 3.64, "HSE06+rVV10": 3.76, "rev-vdW-DF2": 3.69, "RPBE": 2.87}, "top_over_the_free_atom_eV": {"r²SCAN+rVV10": -0.32, "HSE06+rVV10": 0.0, "rev-vdW-DF2": -0.11, "RPBE": 0.47}, "deepest_minimum_over_the_solid_metal_eV": {"r²SCAN+rVV10": 3.05}, "top_over_the_solid_metal_eV": {"r²SCAN+rVV10": 6.37}, "deepest_minimum_over_an_adatom_on_the_perfect_sheet_eV": {"r²SCAN+rVV10": -2.0, "HSE06+rVV10": -2.13, "rev-vdW-DF2": -2.07, "RPBE": -1.98}, "top_over_an_adatom_on_the_perfect_sheet_eV": {"r²SCAN+rVV10": 1.32, "HSE06+rVV10": 1.62, "rev-vdW-DF2": 1.51, "RPBE": 1.35}}, "agreement": {"barrier_from_above": "The 4 functionals span 0.44 eV (13% of r²SCAN+rVV10's value), and agree on the sign.", "binding_energy": "The 4 functionals span 0.89 eV (24% of r²SCAN+rVV10's value), and agree on the sign.", "top_over_the_free_atom": "The 4 functionals span 0.79 eV (247% of r²SCAN+rVV10's value), and differ in sign."}, "rates": {"about": "log₁₀ of the passages a second of an atom at the upper landing, by Arrhenius's law with an assumed, and not calculated, attempt frequency of 10¹³ per second. It leaves out getting away on the far side, and the atom's leaving by easier ways.", "at_100_C": {"r²SCAN+rVV10": -31.8, "HSE06+rVV10": -37.8, "rev-vdW-DF2": -35.4, "RPBE": -32.1, "spread_in_decades": 5.9}, "at_400_C": {"r²SCAN+rVV10": -11.9, "HSE06+rVV10": -15.2, "rev-vdW-DF2": -13.8, "RPBE": -12.0, "spread_in_decades": 3.3}}, "landing_from_above": {"height_A": 1.57, "nearest_neighbours_A": {"C": [2.14, 2.14, 2.32, 2.32, 2.33, 2.33]}, "guest_hirshfeld_moment_muB": 0.0, "guest_bader_charge_e": 1.58, "largest_move_of_a_sheet_atom_A": 1.08, "cell_moment_muB": {"r²SCAN+rVV10": 0.0, "HSE06+rVV10": 0.0, "rev-vdW-DF2": 0.0, "RPBE": 0.0}, "work_function_of_the_upper_face_eV": 3.53}, "top_of_the_path": {"height_A": -0.05, "nearest_neighbours_A": {"C": [2.04, 2.08, 2.1, 2.26, 2.32, 2.41, 2.56, 2.59]}, "guest_hirshfeld_moment_muB": 0.0, "guest_bader_charge_e": 2.15, "sheet_bonds_opened": ["C–C from 1.47 to 2.82 Å", "C–C from 1.45 to 3.51 Å"], "largest_move_of_a_sheet_atom_A": 2.52, "cell_moment_muB": {"r²SCAN+rVV10": 0.0, "HSE06+rVV10": 0.0, "rev-vdW-DF2": 0.0, "RPBE": 0.0}, "work_function_of_the_upper_face_eV": 4.72, "energy_of_bending_the_sheet_alone_eV": 10.86}, "path": {"about": "From above to below, in r²SCAN+rVV10, without the finer mesh. Energies count from the landing from above, and the images' include the smearing's entropy.", "steps": [{"minimum_eV": 0.0, "height_A": 1.57, "nearest_neighbours_A": {"C": [2.14, 2.14, 2.32, 2.32, 2.33, 2.33]}}, {"hop": "climbed", "top_eV": 1.82, "images_height_A": [1.57, 1.73, 1.84, 2.01, 1.81, 1.67, 1.45, 1.51], "images_eV": [0.0, 0.2, 0.39, 0.79, 1.82, 1.6, 0.37, 0.06], "images_cell_moment_muB": [0.0, 0.0, 0.0, 0.0, 0.0, 0.0, 0.0, 0.0]}, {"minimum_eV": 0.06, "height_A": 1.51, "nearest_neighbours_A": {"C": [2.08, 2.08, 2.09, 2.09]}}, {"hop": "climbed", "top_eV": 2.88, "images_height_A": [1.51, 1.45, 1.67, 1.63, 1.33, 1.25], "images_eV": [0.06, 0.37, 1.59, 2.88, 1.97, 1.81], "images_cell_moment_muB": [0, 0, 0, 0, 0, 0]}, {"minimum_eV": 1.81, "height_A": 1.25, "nearest_neighbours_A": {"C": [2.03, 2.12, 2.18, 2.24, 2.45, 2.55, 2.61]}}, {"hop": "climbed", "top_eV": 3.35, "images_height_A": [1.25, 1.09, -0.05, -1.1, -1.31, -1.49, -1.77, -1.64, -1.57], "images_eV": [1.81, 2.06, 3.35, 2.6, 2.75, 1.99, 0.63, 0.08, 0.0], "images_cell_moment_muB": [0, 0, 0, 0, 0, 0, 0, 0, 0], "its_dips_relaxed": [{"minimum_eV": 2.6, "height_A": -1.1, "nearest_neighbours_A": {"C": [2.08, 2.15, 2.17, 2.19, 2.29, 2.44]}}]}, {"minimum_eV": 0.0, "height_A": -1.57, "nearest_neighbours_A": {"C": [2.14, 2.14, 2.32, 2.32, 2.33, 2.33]}}], "crosses_this_far_from_the_axis_A": 1.4}, "structures": {"about": "Cartesian positions in Å, from r²SCAN+rVV10, of the guest and of 24 of the sheet's atoms about its way.", "cell": [[14.728, 0.0, 0.0], [-7.364, 12.755, 0.0], [0.0, 0.0, 14.0]], "empty": ["C -0.31 -0.54 -0.22", "C 0.31 0.54 0.22", "C -1.68 2.41 0.21", "C -0.36 1.84 0.38", "C -1.77 3.87 0.25", "C 0.36 -1.84 -0.38", "C 1.68 -2.41 -0.21", "C 1.77 0.61 0.38", "C 2.93 -0.25 0.21", "C 0.72 2.67 0.61", "C 1.95 1.96 0.61", "C -0.59 4.66 0.37", "C 0.66 4.04 0.56", "C 2.92 -1.69 0.00", "C -4.24 -0.40 -0.25", "C -4.34 -1.82 -0.37", "C -3.17 -2.60 -0.55", "C -2.93 0.25 -0.21", "C -1.77 -0.61 -0.38", "C -4.18 2.41 0.00", "C -2.92 1.69 0.00", "C -0.66 -4.04 -0.55", "C -1.95 -1.96 -0.61", "C -0.72 -2.67 -0.61"], "landing_from_above": ["Hf 0.00 0.00 1.15", "C -0.35 -0.61 -0.87", "C 0.35 0.61 -0.86", "C -1.73 2.44 -0.34", "C -0.38 1.79 -0.27", "C -1.78 3.86 -0.15", "C 0.38 -1.79 -0.28", "C 1.73 -2.44 -0.34", "C 1.74 0.57 -0.27", "C 2.97 -0.28 -0.34", "C 0.69 2.60 0.19", "C 1.90 1.90 0.20", "C -0.60 4.63 0.10", "C 0.63 3.98 0.32", "C 2.97 -1.71 -0.39", "C -4.23 -0.39 -0.16", "C -4.31 -1.80 0.09", "C -3.13 -2.54 0.31", "C -2.97 0.28 -0.34", "C -1.74 -0.56 -0.28", "C -4.22 2.44 -0.28", "C -2.96 1.71 -0.39", "C -0.63 -3.98 0.31", "C -1.90 -1.90 0.19", "C -0.69 -2.60 0.19"], "top_of_the_path": ["Hf -1.35 0.21 0.44", "C 0.16 -0.95 1.75", "C 0.70 0.30 1.37", "C -1.83 2.52 -0.63", "C -0.57 1.86 -0.60", "C -1.86 3.95 -0.51", "C 0.54 -2.06 0.90", "C 1.80 -2.52 0.47", "C 1.82 0.55 0.58", "C 3.02 -0.28 0.45", "C 0.62 2.56 -0.40", "C 1.83 1.86 -0.04", "C -0.63 4.67 -0.46", "C 0.62 3.97 -0.44", "C 3.01 -1.73 0.45", "C -4.31 -0.33 -0.09", "C -4.28 -1.74 0.27", "C -3.07 -2.50 0.56", "C -3.18 0.35 -0.55", "C -1.28 -1.03 2.05", "C -4.32 2.51 -0.39", "C -3.11 1.77 -0.57", "C -0.64 -4.00 0.08", "C -1.79 -2.05 1.13", "C -0.64 -2.73 0.61"]}, "run_times": ["relaxation with r²SCAN+rVV10 in our DFT code (2 atoms): 4 s on 8 vCPUs (AMD EPYC).", "starting structures, relaxed by the learned potential PET-MAD-S 1.6 (72 atoms): 119 s on 4 vCPUs (AMD EPYC).", "r²SCAN+rVV10 relaxations in our DFT code, with searches for lower electronic states, 13 runs (72 to 73 atoms): 77 to 548 s each on 16 vCPUs (AMD EPYC).", "a search for resting places and paths, by the learned potential PET-MAD-S 1.6 (73 atoms): 1,078 s on 8 vCPUs (AMD EPYC).", "r²SCAN+rVV10 climbing elastic band in our DFT code, with a search for lower electronic states at its top, 4 runs (73 atoms): 348 to 1,461 s each on 16 vCPUs (AMD EPYC).", "single points in our DFT code, with searches for lower electronic states, by r²SCAN+rVV10, rev-vdW-DF2, RPBE, 5 runs (1 to 73 atoms): 77 to 284 s each on 16 vCPUs (AMD EPYC, AMD EPYC 9755).", "HSE06+rVV10 single point in our DFT code, started from r²SCAN+rVV10's, with searches for lower electronic states, 4 runs (1 to 73 atoms): 19 to 31 s each on one H200.", "single points in our DFT code, with searches for lower electronic states, by r²SCAN+rVV10 (72 atoms): 164 s on 16 vCPUs (AMD EPYC).", "r²SCAN+rVV10 relaxation of the solid metal in our DFT code (2 atoms): 21 s on 8 vCPUs (AMD EPYC)."]}